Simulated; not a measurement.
{"formula": "Mg4Au5Sn", "space_group": "P4/mmm", "property": "Bader charges", "method": {"name": "r²SCAN, with Bader's analysis of the density", "program": "our DFT code", "known_error": "In our tests on over 100 crystals, our DFT code's and VASP's mean charges of an element differed by 0.01 e in the median, and by about 0.3 e at most, in perchlorates, where our DFT code's match a calculation with all the electrons."}, "notes": ["Sites are numbered by element in the order of the structure's list, and are given only where an element's atoms differ by 0.05 e or more.", "A Bader charge is not an oxidation state: in a salt it's usually smaller, and in an alloy it also counts how the atoms share the space.", "Our own script averages the atoms' charges, and gives any maximum of the density on a bond between two like atoms of a non-metal or metalloid to those atoms.", "Electrons between the atoms, as in an electride, count as an atom's unless the density has a maximum there.", "The values leave out spin–orbit coupling."], "values": {"mean_charges_e": {"Mg": 1.63, "Au": -1.4, "Sn": 0.48}, "charges_of_unlike_sites_e": {"Au1": -1.61, "Au2": -1.59, "Au3": -1.1}, "mean_basin_volumes_Å3": {"Mg": 5.7, "Au": 28.0, "Sn": 20.6}}, "structure": {"cell": {"a": 3.316, "c": 16.662}, "sites": [["Mg", "2g", 0, 0, 0.0966], ["Mg", "2g", 0, 0, 0.2896], ["Au", "1c", 0.5, 0.5, 0], ["Au", "2h", 0.5, 0.5, 0.1934], ["Au", "2h", 0.5, 0.5, 0.3815], ["Sn", "1b", 0, 0, 0.5]], "relaxed_in": "r²SCAN", "starting_structure": "a calculated one from the Alexandria database"}, "ground_state": {"method": "r²SCAN", "program": "our DFT code", "energy_above_hull_meV_per_atom": 50, "magnetic_order": "none"}, "run_times": {"this_property": ["Our DFT code, r²SCAN single point with Bader charges (10 atoms, 484 k-points): 26 s on 4 vCPUs (AMD EPYC)."]}}